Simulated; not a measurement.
{"formula": "Zn3In2F8", "space_group": "C2/m", "property": "Seebeck coefficient against doping and temperature", "of": {"carriers": "electrons"}, "method": {"name": "Boltzmann equation at a constant relaxation time, on HSE06's bands with spin–orbit coupling, as our own script fitted them to its levels and r²SCAN's", "program": "The DFT code and BoltzTraP2 26.3.1", "known_error": "In our only tests with gaps over 1 eV in r²SCAN, on three oxides and TiCoSb, whose gaps reach 2.2 eV, it fell short of all 14 measured coefficients, typically by a third."}, "notes": ["BoltzTraP2 interpolated the bands from 450 k-points that symmetry leaves distinct, and misses further points near the edges by about 1 meV.", "Each mass is that of one parabolic band with as many electrons and the same conductivity or Seebeck coefficient.", "The values without an axis are for grains of all orientations side by side. In so low a symmetry the axes are the conductivity's principal ones, which are found anew at each doping and temperature.", "While one sign of carrier conducts, the coefficient depends on how the relaxation time changes with energy, and not on its length. The second set of values has scattering in proportion to the density of states, which in doped crystals missed measurements by more, nearly always falling short, and sometimes had the wrong sign.", "The highest power factor is sought among the dopings of 10¹⁷ to 10²¹ per cm³ that give the coefficient the carriers' own sign, and leave the Fermi level within 0.5 eV of the gap.", "Doping only moves the Fermi level in the static crystal's bands, which is crude at 10²¹ per cm³. Phonon drag and polarons are left out, and whether the crystal can be so doped or so heated isn't calculated.", "The remaining notes are on the crystal's structure and ground state.", "The gap of a halide in r²SCAN+rVV10 is typically 25 to 35% too narrow, by our tests."], "structure": {"cell": {"a": 14.21, "b": 6.067, "c": 5.247, "beta": 108.76}, "sites": [["Zn", "2a", 0, 0, 0], ["Zn", "4h", 0, 0.257, 0.5], ["In", "4i", 0.3077, 0, 0.8385], ["F", "4i", 0.0761, 0, 0.399], ["F", "4i", 0.4137, 0, 0.5643], ["F", "8j", 0.0788, 0.2413, 0.8953]], "relaxed_in": "r²SCAN+rVV10", "starting_structure": "a calculated one from the Alexandria database"}, "values": {"net_doping_per_cm3": [1e+18, 1e+19, 1e+20, 1e+21], "seebeck_coefficient_microvolt_per_K": {"300 K": [-581, -384, -199, -66], "600 K": [-680, -482, -288, -117], "900 K": [-732, -533, -337, -151]}, "seebeck_coefficient_with_scattering_by_density_of_states_microvolt_per_K": {"300 K": [-515, -320, -144, -44], "600 K": [-623, -426, -236, -87], "900 K": [-683, -485, -291, -120]}, "seebeck_coefficient_by_axis_microvolt_per_K": {"best conducting": {"300 K": [-575, -378, -192, -60], "600 K": [-669, -471, -277, -109], "900 K": [-720, -521, -325, -140]}, "second": {"300 K": [-592, -395, -209, -70], "600 K": [-691, -493, -298, -124], "900 K": [-742, -544, -347, -160]}, "third": {"300 K": [-580, -383, -202, -76], "600 K": [-693, -495, -301, -126], "900 K": [-745, -547, -350, -160]}}, "conductivity_over_relaxation_time_1e18_per_ohm_m_s": {"300 K": [0.031, 0.31, 3.1, 29], "600 K": [0.03, 0.3, 3.0, 29], "900 K": [0.029, 0.29, 2.9, 28]}, "conductivity_over_relaxation_time_by_axis_1e18_per_ohm_m_s": {"best conducting": {"300 K": [0.051, 0.51, 5.0, 41], "600 K": [0.046, 0.46, 4.5, 40], "900 K": [0.042, 0.42, 4.2, 39]}, "second": {"300 K": [0.031, 0.31, 3.1, 33], "600 K": [0.032, 0.32, 3.2, 34], "900 K": [0.033, 0.33, 3.3, 34]}, "third": {"300 K": [0.012, 0.12, 1.2, 13], "600 K": [0.012, 0.12, 1.2, 13], "900 K": [0.013, 0.13, 1.3, 13]}}, "fermi_level_above_the_conduction_band_bottom_eV": {"300 K": [-0.11, -0.05, 0.02, 0.17], "600 K": [-0.27, -0.15, -0.03, 0.16], "900 K": [-0.46, -0.28, -0.1, 0.13]}, "conductivity_mass_in_electron_masses": {"300 K": [0.9, 0.9, 0.91, 0.96], "600 K": [0.94, 0.94, 0.94, 0.97], "900 K": [0.96, 0.96, 0.97, 0.99]}, "seebeck_mass_in_electron_masses": {"300 K": [2.0, 2.0, 2.1, 2.3], "600 K": [2.1, 2.1, 2.1, 2.2], "900 K": [2.1, 2.1, 2.1, 2.1]}, "highest_power_factor_over_relaxation_time_1e10_W_per_m_K2_s": {"300 K": 14, "600 K": 40, "900 K": 65}, "doping_at_that_power_factor_per_cm3": {"300 K": 3e+20, "600 K": 8e+20, "900 K": 1e+21}, "seebeck_coefficient_at_that_power_factor_microvolt_per_K": {"300 K": -122, "600 K": -135, "900 K": -154}, "gap_of_these_bands_eV": 3.44}, "ground_state": {"method": "r²SCAN+rVV10", "program": "dft", "energy_above_hull_meV_per_atom": 62, "magnetic_order": "none"}, "notes_on_the_results": {"notes": ["The bands are r²SCAN's, corrected by a fit to HSE06's own levels at 39 k-points. Near the edges the fit misses a point that is left out of it by about 3 meV, on average.", "The bands have a gap of 3.44 eV, against a gap of 2.90 eV in r²SCAN with spin–orbit coupling.", "Within 0.3 eV of their bottom, the conduction bands have minima at the zone-boundary point k = (0.5, 0.5, −0.5) (2 valleys) and at a point near k = (1, 0.17, 0) (2 valleys, 0.05 eV higher). Here k is in the reciprocal axes of the conventional cell. Valleys with a barrier of under 15 meV between them count as one."]}, "run_times": {"this_property": ["r²SCAN single point, 2 runs (13 atoms): 9 s (48 k-points) and 22 s (200 k-points) on 4 vCPUs (AMD EPYC).", "r²SCAN single point with band energies (13 atoms, 48 k-points, bands at 105 k-points): 7 s on 16 vCPUs (AMD EPYC).", "r²SCAN single point with band energies, 2 runs (13 atoms, 48 k-points): 13 s (bands at 30 k-points) and 16 s (bands at 47 k-points) on 4 vCPUs (AMD EPYC).", "r²SCAN+SOC single point with band energies, 8 runs (13 atoms, 48 k-points): from 14 s (bands at 35 k-points) to 35 s (bands at 7 k-points) on 16 vCPUs, summing to 3.4 min.", "Gaussian-process model of a hybrid's correction to the bands, 3 runs: 1 to 2 s each on 4 vCPUs (Intel Xeon), summing to 4 s.", "HSE06+SOC single point with band energies, 2 runs (13 atoms, 16 k-points, light settings): 87 s (bands at 14 k-points) and 91 s (bands at 18 k-points) on 16 vCPUs.", "BoltzTraP2, band interpolation and Boltzmann transport (13 atoms, 4 bands, 450 irreducible k-points): 5 s on 4 vCPUs (Intel Xeon).", "BoltzTraP2, band interpolation and search for valleys (13 atoms, 4 bands, 450 irreducible k-points): 3 s on 4 vCPUs (Intel Xeon).", "Together these used 1.8 vCPU-hours."]}}